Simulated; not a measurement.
{"material": "amorphous Fe₄₃Co₃₂B₂₅", "nominal_atomic_percent": {"B": 25.0, "Co": 32.0, "Fe": 43.0}, "how_its_cells_were_made": "The learned potential PET-OMat-S 1.0 cooled 4 melts of about 100 atoms (starting temperature 2600 to 2700 K) at 73 to 74 K/ps, with its pressure corrected to DFT's, to 45% of their starting temperature, and then to 300 K in a few ps. VASP, in r²SCAN at one k-point, with collinear spin from a ferromagnetic start, then relaxed each glass's atoms and volume at 0 K. So fast a quench leaves more disorder than a real glass has, and the composition may really crystallise or unmix.", "cell": "Number 2 of 4. One cell's values scatter about the glass's.", "atoms_in_the_cell": {"B": 25, "Co": 33, "Fe": 44}, "structure": {"method": "A learned potential's quench, relaxed in r²SCAN by VASP.", "cubic_cell_side_angstrom": 10.034, "positions_angstrom": {"B": [[4.68, 3.49, 2.31], [7.37, 4.35, 9.43], [6.25, 1.62, 7.49], [5.52, 8.51, 0.17], [0.13, 2.56, 9.81], [1.06, 7.64, 8.02], [3.24, 1.39, 5.99], [8.37, 5.73, 5.73], [8.84, 2.63, 2.99], [6.59, 3.51, 5.12], [8.17, 9.78, 4.34], [3.36, 5.69, 4.06], [5.39, 4.2, 6.26], [4.09, 1.29, 9.87], [7.93, 7.03, 1.14], [3.13, 0.05, 0.88], [3.23, 2.81, 9.26], [1.75, 1.33, 3.12], [5.97, 5.78, 3.2], [7.24, 6.64, 6.91], [9.68, 9.14, 1.55], [4.62, 9.31, 7.34], [6.48, 7.36, 3.9], [7.44, 1.12, 0.27], [2.33, 8.51, 3.31]], "Co": [[1.74, 0.1, 4.73], [5.79, 2.44, 0.83], [8.03, 0.29, 8.31], [0.27, 8.45, 3.83], [1.49, 9.78, 1.94], [3.41, 3.49, 6.63], [8.02, 6.07, 3.08], [1.61, 5.86, 6.86], [8.32, 8.32, 7.43], [7.47, 9.04, 0.45], [9.46, 0.63, 0.32], [4.01, 1.3, 7.8], [1.48, 3.45, 8.14], [1.4, 1.92, 6.39], [5.33, 2.12, 5.83], [7.46, 0.94, 2.21], [4.07, 4.17, 0.52], [4.68, 4.17, 4.24], [3.49, 8.12, 1.52], [9.82, 1.79, 8.03], [9.94, 4.02, 6.43], [7.45, 2.5, 8.85], [0.04, 6.18, 4.74], [1.6, 3.84, 0.38], [4.28, 9.84, 5.42], [0.01, 7.14, 1.78], [6.47, 5.68, 5.17], [8.48, 4.07, 4.62], [9.6, 0.59, 3.13], [5.44, 5.84, 7.67], [0.31, 9.58, 8.17], [0.86, 6.01, 9.2], [0.42, 8.16, 6.17]], "Fe": [[6.02, 7.49, 1.86], [6.08, 8.21, 8.23], [9.35, 7.88, 9.64], [5.35, 1.78, 3.34], [9.01, 5.31, 0.74], [6.8, 10.02, 6.17], [4.6, 6.68, 9.83], [9.49, 0.28, 5.91], [3.16, 5.02, 8.61], [3.34, 7.45, 7.8], [3.24, 2.01, 1.57], [6.88, 3.7, 2.92], [1.86, 1.17, 9.49], [1.85, 4.5, 4.96], [8.11, 7.84, 5.16], [0.44, 2.51, 4.38], [7.38, 6.41, 9.15], [7.38, 4.49, 7.21], [1.71, 8.54, 9.84], [3.63, 0.06, 3.13], [7.61, 1.69, 4.42], [8.39, 3.03, 0.97], [9.37, 6.28, 7.4], [1.84, 6.56, 3.13], [0.07, 4.59, 2.81], [8.09, 8.47, 2.73], [3.91, 5.76, 6.01], [0.58, 2.31, 1.79], [2.3, 6.05, 0.9], [5.88, 0.51, 9.1], [4.33, 7.6, 3.77], [3.9, 9.26, 9.27], [4.25, 5.74, 2.19], [5.27, 3.4, 8.47], [8.1, 2.32, 6.55], [2.5, 7.67, 5.27], [3.09, 2.33, 4.28], [2.36, 9.6, 7.11], [5.29, 0.09, 1.43], [2.53, 4.08, 2.67], [6.13, 9.44, 3.86], [9.32, 4.15, 8.75], [6.44, 5.13, 1.06], [5.47, 7.82, 5.96]]}}, "density": {"method": "The volume that VASP's r²SCAN gave after the learned potential's quench.", "known_error": "Against 31 measured amorphous metals it was 3% high on average, and its root-mean-square error in a change was 9%.", "g_per_cm3": 7.68}}